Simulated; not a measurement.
{"material": "amorphous Ta₆₃Si₃₇ oxide", "family": "optical oxide films and glasses", "design": {"base": "Ta", "second": "Si", "second_percent": 37, "third": null, "third_percent": 0, "fourth": null, "fourth_percent": 0}, "nominal_atomic_percent": {"O": 69.83, "Si": 11.16, "Ta": 19.0}, "method": "One cell of this glass, which learned potentials quenched from the melt and DFT then relaxed. One cell's values scatter about the glass's. Springs kept the hot anions from pairing. So fast a quench leaves more disorder than a real glass has, and the composition may really crystallise or unmix. VASP then calculated the cells in r²SCAN+rVV10 at one k-point, without spin. A cell counts as relaxed if no force is over 0.15 eV/Å. A learned potential proposes how the ions follow a strain or a field, and directions in which it slides are pinned. That can leave one cell's modulus a fifth too high. The moduli are Voigt's averages, an upper bound. Neighbours are counted within 1.32 times the cation's usual distance to its three nearest anions, and their means are over the cations. The mean bond length averages each kind of bond's median. The formation energy is from the elements' crystals and molecules, whose runs had their own cutoff and k-meshes, with no correction. The electrons' responses are plain r²SCAN's. The spectrum is of independent electrons on a finer mesh, with the empty bands raised by HSE06's shift. Tauc's line is fitted where α is 30,000 to 200,000 per cm, and no gap is given where it ends well below the cells' lowest transitions. The index is at 633 nm, from ε∞ in a finite field, with that spectrum's dispersion.", "check_against_measurements": {"summary": "Against measurements on dense films and bulk glasses of oxides and oxynitrides, this method's mean error, and its root-mean-square error in a change, were: density 1% low and 5% (45 cases); Young's modulus 18% low and 21% (29 cases); index 1% high and 3% (34 cases); dielectric constant κ 3% low and 37% (76 cases); Tauc gap 13% low and 23% (31 cases, and 1 with no value). Over amorphous materials of all sorts, they were 1% high and 2% for 50 bond lengths, and 1% high and 13% for 53 coordination numbers. No formation energy or thermal conductivity was compared.", "properties": {"density": {"bar": "met", "least_change_taken_as_resolved": "12%"}, "Young's modulus": {"bar": "missed, with an error in a change of 21% (23% among films), against a bar of 11% and 64% for predicting no change", "least_change_taken_as_resolved": "26%"}, "refractive index": {"bar": "missed, with an error in a change of 4.1% among films, against a bar of 3.5% and 19% for predicting no change", "least_change_taken_as_resolved": "7%"}, "dielectric constant κ": {"bar": "missed, with an error in a change of 37% (45% among films), against a bar of 15% and 90% for predicting no change", "least_change_taken_as_resolved": "57%"}, "Tauc gap": {"bar": "missed, with an error in a change of 23%, against a bar of 9% and 39% for predicting no change", "least_change_taken_as_resolved": "26%"}, "mean bond length": {"bar": "missed, with an error in a change of 2.7% among films, against a bar of 2% and 22% for predicting no change", "least_change_taken_as_resolved": "4%"}, "mean coordination number": {"bar": "missed, with an error in a change of 13% (15% among films), against a bar of 10% and 69% for predicting no change", "least_change_taken_as_resolved": "17%"}}}, "atoms_in_the_cell": {"O": 72, "Si": 11, "Ta": 20}, "density_g_per_cm3": 5.927, "youngs_modulus_gpa": 85.291, "mean_coordination": 4.935, "mean_bond_length_angstrom": 1.845, "formation_energy_ev_per_atom": -2.978, "static_dielectric_constant": 11.221, "refractive_index": 1.908, "tauc_gap_ev": 4.912, "bulk_modulus_gpa": 52.103, "shear_modulus_gpa": 34.751, "electronic_dielectric_constant": 3.517, "hse06_gap_between_levels_at_gamma_ev": 4.657, "failures": [], "structure_from_the_learned_potential": {"cubic_cell_side_angstrom": 11.29, "positions_angstrom": {"O": [[3.711, 0.188, 3.851], [1.441, 11.042, 1.356], [8.018, 9.644, 11.104], [2.626, 2.133, 1.35], [4.332, 6.81, 2.549], [0.82, 0.256, 6.662], [0.514, 8.811, 7.27], [9.116, 5.997, 0.251], [4.357, 8.126, 6.631], [8.214, 3.993, 2.534], [6.318, 4.485, 7.31], [3.06, 1.236, 6.333], [4.401, 5.177, 4.81], [8.554, 11.27, 3.995], [9.713, 10.574, 9.424], [3.458, 10.519, 7.988], [2.094, 5.861, 4.019], [4.0, 7.094, 10.883], [10.761, 4.593, 9.9], [9.869, 8.014, 10.041], [6.41, 7.842, 9.344], [10.441, 7.614, 5.236], [8.981, 9.134, 2.606], [8.386, 3.008, 7.151], [10.245, 2.212, 8.885], [3.962, 3.417, 10.788], [3.466, 4.1, 7.332], [9.464, 9.151, 7.146], [1.851, 3.557, 5.222], [1.598, 2.481, 8.855], [8.026, 5.704, 9.029], [9.645, 2.288, 4.056], [5.01, 9.256, 4.266], [7.59, 9.026, 4.766], [4.798, 9.246, 0.71], [6.057, 2.118, 0.017], [6.805, 7.489, 0.802], [11.007, 6.576, 2.248], [8.591, 6.661, 3.063], [2.644, 7.924, 8.84], [6.766, 7.211, 6.587], [3.893, 1.569, 8.837], [3.134, 9.166, 2.486], [0.923, 10.94, 9.018], [9.571, 0.621, 7.02], [8.952, 3.034, 10.938], [5.854, 10.61, 9.615], [4.594, 0.638, 1.506], [0.245, 9.044, 2.825], [6.567, 10.233, 2.532], [6.099, 1.771, 7.312], [10.612, 9.817, 0.484], [8.178, 1.403, 1.862], [6.729, 4.644, 0.581], [2.134, 6.053, 1.336], [6.262, 5.271, 3.225], [2.308, 9.69, 5.517], [6.047, 2.739, 2.527], [5.937, 10.436, 6.763], [10.972, 4.85, 4.278], [2.402, 5.304, 9.541], [10.874, 2.888, 6.436], [0.159, 2.271, 11.273], [10.53, 0.732, 2.218], [2.095, 6.664, 6.493], [0.619, 3.407, 2.487], [10.306, 6.631, 7.82], [1.087, 1.331, 3.922], [3.969, 4.146, 2.343], [4.617, 6.079, 8.613], [6.861, 3.265, 5.028], [1.584, 8.508, 0.561]], "Si": [[3.353, 6.633, 9.488], [9.746, 2.205, 7.356], [9.568, 9.51, 10.628], [0.671, 9.603, 1.348], [10.422, 3.017, 10.26], [6.898, 3.758, 3.492], [7.855, 9.922, 3.439], [9.217, 1.1, 3.05], [10.471, 7.904, 6.835], [4.608, 5.373, 3.176], [6.849, 3.077, 6.679]], "Ta": [[4.461, 2.558, 1.203], [6.31, 8.929, 10.838], [0.859, 1.552, 1.615], [10.108, 7.808, 3.372], [7.518, 2.859, 0.846], [2.129, 0.72, 8.084], [10.648, 10.552, 7.785], [0.001, 3.094, 4.595], [4.634, 10.341, 2.53], [2.803, 5.021, 5.763], [5.959, 8.875, 5.753], [9.699, 6.165, 9.65], [5.184, 0.23, 8.166], [3.2, 7.702, 1.228], [3.091, 3.553, 9.129], [1.019, 5.306, 2.652], [7.719, 6.01, 1.484], [6.417, 6.229, 8.092], [2.27, 0.249, 4.992], [2.572, 8.44, 6.981]]}}, "structure_relaxed_by_dft": {"cubic_cell_side_angstrom": 11.249, "positions_angstrom": {"O": [[3.567, 0.34, 3.739], [1.49, 10.986, 1.424], [8.014, 9.598, 11.094], [2.589, 2.135, 1.299], [4.375, 6.783, 2.587], [0.786, 0.305, 6.645], [0.531, 8.797, 7.238], [9.089, 5.951, 0.261], [4.337, 8.088, 6.403], [8.186, 3.924, 2.478], [6.281, 4.489, 7.259], [3.021, 1.288, 6.296], [4.373, 5.142, 4.818], [8.444, 11.135, 3.899], [9.701, 10.552, 9.413], [3.522, 10.524, 7.91], [2.066, 5.898, 3.981], [4.015, 7.09, 10.852], [10.759, 4.527, 9.881], [9.851, 7.973, 10.012], [6.401, 7.811, 9.395], [10.434, 7.564, 5.236], [8.96, 8.992, 2.525], [8.328, 2.994, 7.18], [10.241, 2.141, 8.818], [3.936, 3.498, 10.753], [3.402, 4.115, 7.284], [9.427, 9.093, 7.147], [1.784, 3.562, 5.139], [1.578, 2.501, 8.815], [8.025, 5.653, 9.019], [9.545, 2.226, 3.996], [5.086, 9.735, 4.422], [7.524, 8.837, 4.64], [4.695, 9.204, 0.75], [5.988, 2.111, 11.2], [6.766, 7.455, 0.888], [11.017, 6.594, 2.139], [8.612, 6.524, 3.09], [2.726, 7.972, 8.765], [6.795, 7.254, 6.647], [3.877, 1.603, 8.84], [3.174, 9.098, 2.626], [0.968, 10.879, 8.969], [9.491, 0.594, 6.954], [8.881, 2.994, 10.814], [5.795, 10.594, 9.747], [4.59, 0.644, 1.459], [0.249, 9.028, 2.891], [6.528, 10.035, 2.368], [6.044, 1.767, 7.286], [10.615, 9.762, 0.495], [8.119, 1.343, 1.779], [6.672, 4.619, 0.573], [2.199, 6.0, 1.292], [6.263, 5.205, 3.238], [2.281, 9.715, 5.47], [6.019, 2.687, 2.5], [6.135, 10.321, 7.005], [10.882, 4.88, 4.182], [2.358, 5.358, 9.491], [10.769, 2.903, 6.37], [0.121, 2.199, 11.231], [10.464, 0.645, 2.182], [2.041, 6.665, 6.467], [0.57, 3.403, 2.432], [10.318, 6.577, 7.799], [0.982, 1.379, 3.875], [3.944, 4.117, 2.365], [4.603, 6.067, 8.575], [6.842, 3.192, 5.007], [1.618, 8.472, 0.642]], "Si": [[3.358, 6.653, 9.454], [9.683, 2.169, 7.306], [9.559, 9.466, 10.605], [0.682, 9.564, 1.41], [10.38, 2.956, 10.197], [6.89, 3.683, 3.47], [7.794, 9.763, 3.325], [9.135, 1.023, 2.986], [10.452, 7.862, 6.826], [4.613, 5.332, 3.197], [6.805, 3.067, 6.662]], "Ta": [[4.421, 2.565, 1.179], [6.284, 8.9, 10.886], [0.833, 1.525, 1.634], [10.095, 7.715, 3.366], [7.467, 2.822, 0.785], [2.138, 0.753, 8.049], [10.606, 10.521, 7.759], [11.168, 3.111, 4.529], [4.601, 10.35, 2.554], [2.737, 5.023, 5.71], [5.992, 8.928, 5.797], [9.708, 6.115, 9.626], [5.202, 0.244, 8.248], [3.249, 7.694, 1.272], [3.054, 3.6, 9.094], [1.041, 5.295, 2.578], [7.698, 5.953, 1.5], [6.422, 6.212, 8.097], [2.2, 0.314, 4.955], [2.567, 8.432, 6.903]]}}, "run_times": ["melt and quench on the learned potential PET-MAD-S 1.6 (with VASP's single points, to correct its pressure), 6 runs (96 to 103 atoms): 4,120 to 8,003 s each on 4 vCPUs (AMD EPYC, Intel Xeon).", "r²SCAN+rVV10 relaxation in VASP, 6 runs (96 to 103 atoms): 398 to 2,305 s each on 16 vCPUs (AMD EPYC).", "r²SCAN response to a field in VASP, 4 runs (96 to 103 atoms): 2,314 to 5,165 s each on 16 vCPUs (AMD EPYC).", "r²SCAN+rVV10 force constants in VASP, 4 runs (96 to 103 atoms): 467 to 1,002 s each on 16 vCPUs (AMD EPYC, Intel Xeon).", "r²SCAN+rVV10 elastic constants in VASP, 6 runs (96 to 103 atoms): 687 to 1,431 s each on 16 vCPUs (AMD EPYC, Intel Xeon).", "HSE06 levels in VASP, 4 runs (96 to 103 atoms): 182 to 307 s each on 16 vCPUs (AMD EPYC, Intel Xeon).", "r²SCAN optical spectrum in VASP, 4 runs (96 to 103 atoms): 480 to 1,192 s each on 16 vCPUs (AMD EPYC).", "r²SCAN response to a field in VASP (again, by damped steps, as the Born charges had missed their sum rule) (96 atoms): 3,139 s on 16 vCPUs (AMD EPYC)."]}